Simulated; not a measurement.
{"formula": "Fe3Ni4", "space_group": "Immm", "property": "phonon spectrum", "method": {"name": "harmonic phonons by finite displacements in r²SCAN", "program": "The DFT code for the forces and phonopy 4.13 for the interpolation, with our own scripts for the force constants and sums", "known_error": "In our tests on crystals that r²SCAN makes magnetic metals, the highest optical frequency at Γ, without any longitudinal shift, was typically 4% from the measured one and at worst 19% (12 crystals), but it gave a stable ferromagnet (hcp Co) a large imaginary mode in two programs."}, "notes": ["The force constants are from frozen waves at 12 distinct wavevectors, on a superlattice that is at least 8 Å across. One 10.5 Å across wasn't run, since it might have passed our limits on one calculation's memory, time or number of runs.", "The electrons are smeared by 0.15 eV, which weakens any anomaly that comes from the Fermi surface.", "On a superlattice under 10 Å across the displacements may be off by 5% or more, since it has few of the long waves on which they rest.", "The sums over the modes are given whether or not the crystal survives to each temperature, and leave out anharmonicity, thermal expansion, the electrons' part and the spins' part.", "The k-points can move a metal's low modes far: in our tests a denser mesh raised one by half in one metal, and made a large imaginary one real in another.", "An instability that the Fermi surface causes between the calculated wavevectors could be missed, as could a weak one to a uniform strain.", "The Debye temperature is that of a Debye spectrum with the same mean frequency, and can lie far from the usual one, which rests on the sound waves.", "The dispersion's lines are in the reciprocal axes of the conventional cell, and run from Γ up to the wave that doubles the primitive cell. A point with * is interpolated, which is least sure for the lowest branches, and can make a real mode imaginary. On a superlattice under 10 Å across, a low mode with * can be off by half or more, as one was in our test of HfVGe.", "Wavevectors q are in the reciprocal axes of the conventional cell.", "The remaining notes are on the crystal's structure and ground state.", "r²SCAN puts the magnetic metals Cr, Fe and Co too low in energy beside many of their compounds, so one that has been made can seem unstable, most of all where that element is among its competing phases.", "r²SCAN can give a metal moments that are too large, or that the real one lacks, and can choose the wrong order."], "values": {"has_imaginary_modes": false, "highest_frequency_cm-1": 309, "optical_frequencies_at_gamma_cm-1": [84, 93, 132, 142, 164, 171, 194, 199, 201, 202, 218, 228, 231, 246, 261, 279, 285, 291], "frequencies_at_zone_boundary_cm-1": {"q = (0, 0, 1)": [40, 45, 70, 74, 102, 114, 131, 137, 186, 187, 191, 191, 205, 217, 240, 246, 255, 264, 267, 270, 296], "q = (0, 1/2, 1/2)": [131, 132, 132, 134, 141, 145, 146, 147, 154, 154, 158, 162, 162, 167, 213, 243, 263, 264, 283, 290, 302], "q = (1/2, 1/2, 0)": [137, 153, 154, 162, 178, 178, 183, 184, 200, 204, 220, 224, 243, 247, 254, 268, 280, 283, 292, 304, 309], "q = (1/2, 0, 1/2)": [164, 165, 182, 186, 189, 190, 199, 203, 205, 207, 214, 215, 223, 232, 235, 243, 270, 282, 294, 307, 309]}, "dispersion_cm-1": {"(ζ, 0, 0)": {"ζ = 0": [0, 0, 0, 84, 93, 132, 142, 164, 171, 194, 199, 201, 202, 218, 228, 231, 247, 261, 279, 285, 291], "ζ = 1/4*": [85, 118, 154, 157, 161, 162, 175, 194, 207, 208, 209, 214, 225, 228, 230, 234, 246, 261, 262, 271, 283], "ζ = 1/2": [160, 174, 179, 182, 186, 194, 199, 203, 205, 207, 214, 218, 223, 227, 239, 242, 270, 282, 293, 308, 309], "ζ = 3/4*": [113, 124, 127, 135, 182, 183, 183, 188, 189, 190, 205, 214, 215, 230, 244, 247, 255, 256, 265, 267, 276], "ζ = 1": [40, 45, 70, 74, 102, 114, 131, 137, 186, 187, 191, 191, 205, 217, 240, 246, 255, 264, 267, 270, 296]}, "(0, ζ, 0)": {"ζ = 0": [0, 0, 0, 84, 93, 132, 142, 164, 171, 194, 199, 201, 202, 218, 228, 231, 247, 261, 279, 285, 291], "ζ = 1/4*": [82, 89, 106, 110, 115, 118, 126, 155, 165, 186, 188, 189, 191, 205, 211, 235, 237, 277, 284, 289, 295], "ζ = 1/2": [131, 132, 134, 134, 137, 143, 150, 150, 152, 156, 156, 159, 162, 167, 214, 242, 259, 274, 275, 292, 302], "ζ = 3/4*": [77, 87, 90, 91, 129, 141, 147, 163, 171, 175, 176, 178, 192, 206, 208, 209, 268, 279, 282, 287, 288], "ζ = 1": [40, 45, 70, 74, 102, 114, 131, 137, 186, 187, 191, 191, 205, 217, 240, 246, 255, 264, 267, 270, 296]}, "(0, 0, ζ)": {"ζ = 0": [0, 0, 0, 84, 93, 132, 142, 164, 171, 194, 199, 201, 202, 218, 228, 231, 247, 261, 279, 285, 291], "ζ = 1/4*": [10, 18, 28, 76, 101, 121, 152, 160, 174, 177, 199, 203, 213, 215, 225, 234, 249, 260, 278, 283, 292], "ζ = 1/2": [21, 37, 55, 65, 106, 112, 152, 156, 165, 179, 196, 204, 208, 221, 227, 239, 254, 259, 274, 279, 294], "ζ = 3/4*": [32, 54, 55, 81, 89, 123, 134, 144, 177, 184, 193, 199, 205, 219, 236, 244, 256, 260, 270, 274, 295], "ζ = 1": [40, 45, 70, 74, 102, 114, 131, 137, 186, 187, 191, 191, 205, 217, 240, 246, 255, 264, 267, 270, 296]}}, "density_of_states": {"bin_width_cm-1": 20, "percent_of_modes": [0, 0, 1, 1, 2, 4, 6, 9, 13, 14, 11, 9, 8, 12, 9, 1]}, "mean_frequency_cm-1": 203, "mean_frequency_by_element_cm-1": {"Fe": 209, "Ni": 199}, "debye_temperature_of_the_mean_frequency_K": 390, "widest_gap_cm-1": 0, "zero_point_energy_meV_per_atom": 37.8, "vibrational_free_energy_meV_per_atom": {"50 K": 38, "100 K": 36, "200 K": 22, "298 K": -2, "600 K": -117, "1000 K": -330}, "vibrational_entropy_J_per_K_mol_atoms": {"50 K": 1.3, "100 K": 6.9, "200 K": 18.9, "298 K": 27.7, "600 K": 44.4, "1000 K": 56.9}, "isochoric_heat_capacity_J_per_K_mol_atoms": {"50 K": 3.8, "100 K": 13.0, "200 K": 20.8, "298 K": 22.9, "600 K": 24.4, "1000 K": 24.8}, "isochoric_specific_heat_at_298_K_J_per_g_K": 0.399, "mean_on_site_force_constant_N_per_m": {"Fe": 156, "Ni": 147}, "rms_displacement_along_one_axis_at_298_K_Å": {"Fe": 0.07, "Ni": 0.07}, "rms_displacement_along_one_axis_at_0_K_Å": {"Fe": 0.04, "Ni": 0.04}, "rms_displacement_by_axis_at_298_K_Å": {"Fe": {"a": 0.074, "b": 0.069, "c": 0.068}, "Ni": {"a": 0.07, "b": 0.073, "c": 0.067}}}, "structure": {"cell": {"a": 2.509, "b": 3.49, "c": 17.741}, "sites": [["Fe", "2a", 0, 0, 0], ["Fe", "4i", 0, 0, 0.1452], ["Ni", "4i", 0, 0, 0.2857], ["Ni", "4i", 0, 0, 0.4286]], "relaxed_in": "r²SCAN", "starting_structure": "a calculated one from the Alexandria database"}, "ground_state": {"method": "r²SCAN", "program": "dft", "energy_above_hull_meV_per_atom": 21, "magnetic_order": "ferromagnetic"}, "notes_on_the_results": {"notes": ["The zone's boundary is listed only where a wave doubles the cell. The softest mode there has 65% of its kinetic energy on Ni and 35% on Fe, and moves the atoms mostly along a. Ni moves furthest.", "The spectrum has no gap wider than 6 cm⁻¹.", "The forces are those of its calculated ferromagnetic order at 0 K."]}, "run_times": {"this_property": ["r²SCAN single point, 76 runs (spin-polarised): from 18 s (7 atoms, 1,536 k-points) to 16 min (28 atoms, 384 k-points) on 16 vCPUs, summing to 6.2 h.", "phonopy, phonon spectrum and thermal properties from given force constants (7 atoms): 2 s on 4 vCPUs (AMD EPYC).", "phonopy, phonon density of states from given force constants (7 atoms): 2 s on 4 vCPUs (AMD EPYC).", "phonopy, phonon dispersion from given force constants (7 atoms): 2 s on 4 vCPUs (AMD EPYC).", "Together these used 99 vCPU-hours."]}}